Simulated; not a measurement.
{"formula": "MgNiCo2O6", "space_group": "P-1", "property": "band gap and magnetic moments under pressure", "method": {"name": "r²SCAN+U (U = 2.4 eV on Ni and 2.3 eV on Co), from cells of slightly less and more volume with the shape and atoms relaxed, at 0 K", "program": "dft", "known_error": "In our tests of r²SCAN on nine mostly stiff crystals without moments, the gap's dE/d ln V was on average 1.0 eV from the measured one and its dE/dP 7 meV per GPa, though a soft crystal's error per GPa can be many times that, and those tests say nothing of a magnet's slopes."}, "notes": ["The remaining notes are on the crystal's structure and ground state.", "The crystal's structure is within 0.1 Å of space group C2/m.", "In our tests on oxides, the gap in r²SCAN with a U missed measured ones by 0.5 eV on average, and was about as often too wide as too narrow.", "r²SCAN+U can choose the wrong magnetic order, or give one to a crystal that really has none.", "With a U, an order of the d orbitals can distort a crystal far more than it really does."], "caution": "Some of these results are doubtful; see the notes after them.", "values": {"gap_slope_with_pressure_meV_per_GPa": null, "gap_slope_with_log_volume_eV": null, "least_direct_gap_slope_with_log_volume_eV": 2.81, "log_moment_slope_with_log_volume": 0.71, "hydrostatic_bulk_modulus_GPa": 98.3}, "structure": {"cell": {"a": 2.852, "b": 5.914, "c": 6.335, "alpha": 103.28, "beta": 102.42, "gamma": 90.19}, "sites": [["Mg", "1a", 0, 0, 0], ["Ni", "1c", 0, 0.5, 0], ["Co", "2i", 0.32, 0.176, 0.6522], ["O", "2i", 0.1498, 0.6241, 0.3345], ["O", "2i", 0.1789, 0.0417, 0.3454], ["O", "2i", 0.4898, 0.2389, 0.9643]], "relaxed_in": "r²SCAN+U (U = 2.4 eV on Ni and 2.3 eV on Co)", "starting_structure": "a calculated one from the Materials Project"}, "ground_state": {"method": "r²SCAN+U", "program": "dft", "energy_above_hull_meV_per_atom": 133, "band_gap_eV": 1.07, "magnetic_order": "antiferromagnetic"}, "notes_on_the_results": {"notes": ["With 2% less and more volume (steps of 0.02 in ln V), and the shape and atoms relaxed, in the same magnetic order, the pressure changes by +2.07 and −1.86 GPa, which is a bulk modulus of 98.3 GPa. Each 1% of volume changes a by 0.18%, b by 0.52% and c by 0.40%, and the angles too.", "The r²SCAN+U gap changes by −52 meV when squeezed and by +37 meV when stretched. Those make no single slope. The squeezed side alone gives a dE/d ln V of 2.58 eV and the stretched side 1.85, and neither counts as a result.", "The least direct gap changes by −62 meV when squeezed and by +51 meV when stretched, so its dE/d ln V is 2.81 eV and its dE/dP is −28.6 meV per GPa.", "The integral of the spin density's size, which is 0.43 μB per atom, changes by −1.46% when squeezed and by +1.38% when stretched, so d ln m/d ln V is 0.71.", "The remaining notes are on the crystal's structure and ground state.", "The crystal's relaxation began in space group C2/m with 10 atoms in the primitive cell, and didn't keep that symmetry.", "Another structure of this formula, one from the Materials Project in space group Cm, lies 8 meV per atom below the crystal."]}, "run_times": {"this_property": ["r²SCAN+U relaxation in a fixed cell, 11 runs (20 atoms, 210 k-points, spin-polarised): from 34 s (1 step) to 1.9 min (7 steps) on 16 vCPUs (AMD EPYC), summing to 14 min.", "r²SCAN+U single point with band energies, 3 runs (20 atoms, 210 k-points, spin-polarised): from 29 s to 37 s (both of those: bands at 96 k-points) on 16 vCPUs (AMD EPYC), summing to 1.7 min.", "Together these used 4.1 vCPU-hours."]}}